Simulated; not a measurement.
{"series": "XPS lines: H beside an impurity on one Zn site of amorphous InGaZn₄O₇ (at Zn45) in a stack of amorphous Al₂O₃ on amorphous InGaZn₄O₇, by the impurity", "what_changes": "the impurity. The atom with the hole differs too, as each member says", "about": "These values are gathered from the members' own records, and the series may have further members that aren't given here. A pair of members is compared in the methods that have both. The methods disagree on it if two put it in opposite orders, each by more than any stated margin, and it's otherwise too close to tell if one is within that margin. Signs are counted likewise. A percentage is null where the mean size is within the margin. Agreement between methods doesn't show that they're right.", "quantities": [{"quantity": "the change that the defect makes in an atom's O 1s binding energy, in eV, with the defect in charge +1", "methods_and_checks": ["XPS binding energies by ΔSCF in VASP 6.6.1, with plane waves to 420 eV and PAW potentials, in the screened hybrid HSE06, the meta-GGA r²SCAN and the GGA PBEsol, each self-consistent. A binding energy is the total energy with one core electron taken from one atom, less the ground state's, with the atoms held. The valence electrons relax about the hole. The hole is spherical and has no spin, and the other core electrons are frozen, so there are no multiplets, spin–orbit splittings, satellites or widths. The structures were relaxed beforehand in our DFT code's HSE06. The runs have the one k-point (¼, ¼, ¼). The electron leaves the cell, and the hole's periodic images are removed by this study's own solution of Komsa and Pasquarello's model, with the layers' calculated optical permittivities. That leaves a lone hole at its nearest interface, with the thick layer on each side going on for ever, and with any layer of under 8.5 Å between them as it is. No layer has free carriers. The defect has the lowest form that a search found near its site, from starts that were built by rule or proposed by learned potentials. It's named as it was built, and its bonds show what it became. Only a few of the added and near atoms have a hole. Most near ones were picked for a bond to an added atom or for the largest change of their potential in our DFT code, so they aren't typical. Each charge has the spin that a search for lower electronic states found in our DFT code, and keeps it with the hole. Of the charges that stayed at the defect, those given are up to three that HSE06 has lowest as the Fermi level crosses the upper half of the gap of amorphous InGaZn₄O₇, with the one at its top, and the neutral one of a bare O vacancy. None under −4 was tried, and those over +4 only for some impurities and added protons. The defect's own images are removed by that model too, with static permittivities, and its cell is lined up with the clean stack at the far atoms. Each binding energy is calculated as a difference from the same line in a gas, and put on an absolute scale by the measured O 1s at 539.9 eV in H₂O (as given in Huang, J. Chem. Theory Comput., 20, 7990, 2024). A shift uses no measured value. The valence edge of amorphous InGaZn₄O₇ is its bulk's, at the layer's middle in the clean stack, in each functional's own bands, and a crystal's includes spin–orbit coupling. Its distance from this cell's last filled level is our DFT code's, with r²SCAN's for PBEsol. A measurement from the Fermi level is higher by that level's height over the edge. Against measurements, this study's HSE06 values (r²SCAN's at metals) were off on average by 0.32 eV (28.4%) in 55 shifts of atoms at interfaces or defects (with the right sign in 50 of the 51 of 0.3 eV or more), 0.33 eV (12.1%) in 16 shifts between layers (with the right sign in 16 of the 16 of 0.3 eV or more) and 0.42 eV (42% of a typical shift of 1 eV) in 38 lines counted from another element's or from a metal's Fermi level. Our marks are 25% with nine right signs in ten for each of the first two groups, and 0.5 eV for the third. By those, the first misses. Without GeO₂'s values, whose miss led us to change Ge's PAW file, the first group was 0.29 eV (26.6%) off, and the first misses. 49 more measured values have no calculated one. A measured peak's assignment to a bonding is itself often inferred, and some were measured on another shell, as Ga's and Ge's 3d. Of the shifts in the first two groups, O's 12 were 0.50 eV (32.1%) off. As a test of the frozen core, HSE06's shifts between gas molecules were set against all-electron ΔSCF in PySCF: O 1s was, on average over 15 shifts, 0.02 eV (1%) off. Each value is one atom's, in one small model, and atoms of one bonding differ by a few tenths of an eV in a glass. The core is frozen but for the hole."], "members": [{"member": "Mg in place of Zn, with H (built at Zn45), 2.2 Å into the amorphous InGaZn₄O₇ from interface 1: O118, bonded to the added Mg, with bonds to two Zn, one Al and one Mg", "HSE06": 0.47, "r²SCAN": 0.46, "PBEsol": 0.42}, {"member": "Mg in place of Zn, with H (built at Zn45), 2.2 Å into the amorphous InGaZn₄O₇ from interface 1: O122, bonded to the added H, with bonds to two Zn, one H and one In", "HSE06": 2.31, "r²SCAN": 2.26, "PBEsol": 2.03}, {"member": "Si in place of Zn, with H (built at Zn45), 2.6 Å into the amorphous InGaZn₄O₇ from interface 1: O122, 4.7 Å from the defect's centre, with bonds to three Zn and one In", "note": "With the defect in charge +1, 8 bonds beyond the defect's own atoms have formed or broken, so the changes include a rearrangement of the stack.", "HSE06": 0.31, "r²SCAN": 0.29, "PBEsol": 0.28}, {"member": "Si in place of Zn, with H (built at Zn45), 2.6 Å into the amorphous InGaZn₄O₇ from interface 1: O142, bonded to the added H, with bonds to two Zn and one H", "note": "With the defect in charge +1, 8 bonds beyond the defect's own atoms have formed or broken, so the changes include a rearrangement of the stack.", "HSE06": 1.71, "r²SCAN": 1.66, "PBEsol": 1.47}, {"member": "Si in place of Zn, with H (built at Zn45), 2.6 Å into the amorphous InGaZn₄O₇ from interface 1: O249, bonded to the added Si, with bonds to one Ga, one Si and one Zn", "note": "With the defect in charge +1, 8 bonds beyond the defect's own atoms have formed or broken, so the changes include a rearrangement of the stack.", "HSE06": 2.09, "r²SCAN": 2.03, "PBEsol": 1.88}], "agreement": {"margin": 0.1, "all methods": {"on_each_member's_sign": {"agree": 5, "disagree": 0}, "on_each_pair's_order": {"agree": 10, "disagree": 0}}, "r²SCAN against HSE06": {"on_each_member's_sign": {"agree": 5, "disagree": 0}, "on_each_pair's_order": {"agree": 10, "disagree": 0}, "mean_difference": -0.038, "mean_absolute_difference_as_percent_of_the_mean_size": 2.8, "mean_absolute_difference_in_changes_between_members_as_percent_of_their_mean_size": 2.3}, "PBEsol against HSE06": {"on_each_member's_sign": {"agree": 5, "disagree": 0}, "on_each_pair's_order": {"agree": 10, "disagree": 0}, "mean_difference": -0.162, "mean_absolute_difference_as_percent_of_the_mean_size": 11.8, "mean_absolute_difference_in_changes_between_members_as_percent_of_their_mean_size": 12.3}}}, {"quantity": "the change that the defect makes in an atom's O 1s binding energy, in eV, with the defect in charge +3", "methods_and_checks": ["XPS binding energies by ΔSCF in VASP 6.6.1, with plane waves to 420 eV and PAW potentials, in the screened hybrid HSE06, the meta-GGA r²SCAN and the GGA PBEsol, each self-consistent. A binding energy is the total energy with one core electron taken from one atom, less the ground state's, with the atoms held. The valence electrons relax about the hole. The hole is spherical and has no spin, and the other core electrons are frozen, so there are no multiplets, spin–orbit splittings, satellites or widths. The structures were relaxed beforehand in our DFT code's HSE06. The runs have the one k-point (¼, ¼, ¼). The electron leaves the cell, and the hole's periodic images are removed by this study's own solution of Komsa and Pasquarello's model, with the layers' calculated optical permittivities. That leaves a lone hole at its nearest interface, with the thick layer on each side going on for ever, and with any layer of under 8.5 Å between them as it is. No layer has free carriers. The defect has the lowest form that a search found near its site, from starts that were built by rule or proposed by learned potentials. It's named as it was built, and its bonds show what it became. Only a few of the added and near atoms have a hole. Most near ones were picked for a bond to an added atom or for the largest change of their potential in our DFT code, so they aren't typical. Each charge has the spin that a search for lower electronic states found in our DFT code, and keeps it with the hole. Of the charges that stayed at the defect, those given are up to three that HSE06 has lowest as the Fermi level crosses the upper half of the gap of amorphous InGaZn₄O₇, with the one at its top, and the neutral one of a bare O vacancy. None under −4 was tried, and those over +4 only for some impurities and added protons. The defect's own images are removed by that model too, with static permittivities, and its cell is lined up with the clean stack at the far atoms. Each binding energy is calculated as a difference from the same line in a gas, and put on an absolute scale by the measured O 1s at 539.9 eV in H₂O (as given in Huang, J. Chem. Theory Comput., 20, 7990, 2024). A shift uses no measured value. The valence edge of amorphous InGaZn₄O₇ is its bulk's, at the layer's middle in the clean stack, in each functional's own bands, and a crystal's includes spin–orbit coupling. Its distance from this cell's last filled level is our DFT code's, with r²SCAN's for PBEsol. A measurement from the Fermi level is higher by that level's height over the edge. Against measurements, this study's HSE06 values (r²SCAN's at metals) were off on average by 0.32 eV (28.4%) in 55 shifts of atoms at interfaces or defects (with the right sign in 50 of the 51 of 0.3 eV or more), 0.33 eV (12.1%) in 16 shifts between layers (with the right sign in 16 of the 16 of 0.3 eV or more) and 0.42 eV (42% of a typical shift of 1 eV) in 38 lines counted from another element's or from a metal's Fermi level. Our marks are 25% with nine right signs in ten for each of the first two groups, and 0.5 eV for the third. By those, the first misses. Without GeO₂'s values, whose miss led us to change Ge's PAW file, the first group was 0.29 eV (26.6%) off, and the first misses. 49 more measured values have no calculated one. A measured peak's assignment to a bonding is itself often inferred, and some were measured on another shell, as Ga's and Ge's 3d. Of the shifts in the first two groups, O's 12 were 0.50 eV (32.1%) off. As a test of the frozen core, HSE06's shifts between gas molecules were set against all-electron ΔSCF in PySCF: O 1s was, on average over 15 shifts, 0.02 eV (1%) off. Each value is one atom's, in one small model, and atoms of one bonding differ by a few tenths of an eV in a glass. The core is frozen but for the hole."], "members": [{"member": "Si in place of Zn, with H (built at Zn45), 2.3 Å into the amorphous InGaZn₄O₇ from interface 1: O122, bonded to the added H, with bonds to two Zn, one H and one In", "note": "With the defect in charge +3, 5 bonds beyond the defect's own atoms have formed or broken, so the changes include a rearrangement of the stack."}, {"member": "Si in place of Zn, with H (built at Zn45), 2.3 Å into the amorphous InGaZn₄O₇ from interface 1: O142, bonded to the added Si, with bonds to two Zn and one Si", "note": "With the defect in charge +3, 5 bonds beyond the defect's own atoms have formed or broken, so the changes include a rearrangement of the stack."}, {"member": "Si in place of Zn, with H (built at Zn45), 2.3 Å into the amorphous InGaZn₄O₇ from interface 1: O249, bonded to the added Si, with bonds to one Ga, one Si and one Zn", "note": "With the defect in charge +3, 5 bonds beyond the defect's own atoms have formed or broken, so the changes include a rearrangement of the stack."}, {"member": "Sn in place of Zn, with H (built at Zn45), 3.3 Å into the amorphous InGaZn₄O₇ from interface 1: O112, bonded to the added H, with bonds to three Zn and one H", "HSE06": 2.55, "r²SCAN": 2.47, "PBEsol": 2.22}, {"member": "Sn in place of Zn, with H (built at Zn45), 3.3 Å into the amorphous InGaZn₄O₇ from interface 1: O219, bonded to the added Sn, with bonds to two Zn, one In and one Sn", "HSE06": 1.68, "r²SCAN": 1.58, "PBEsol": 1.43}]}]}